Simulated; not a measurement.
{"subject": "Diffusion of one Hf adatom on Ir(100)", "series": ["Adatoms on Ir(100), in which the adatom changes", "Hf adatoms on metals' fcc (100) faces, in which the substrate's metal changes"], "substrate": "The cell has Ir₈₀ and one adatom, in 10.84 × 10.84 Å at 90°, and is 23.2 Å high. It was cut from the fcc crystal (a = 3.834 Å in r²SCAN+rVV10), with close-packed rows along x, and its lowest 32 atoms are held. The clean slab was relaxed in each semilocal method, also from one random shake, which found nothing lower by over 0.02 eV. No other reconstruction was tried, whatever the real face does.", "method": {"r²SCAN+rVV10": "Plane-wave PAW in the DFT code, with a cutoff of 570 eV (the middle of a smooth one), 3 × 3 k-points centred on Γ, Gaussian smearing of 0.15 eV extrapolated to zero, and a dipole correction. Sites and saddles were run without spin, unless a test of each found a lower magnetic state. Each site and saddle is converged to 0.03 eV/Å on DFT's own forces, and each saddle's DFT curvature along its path is negative or nearly zero, unless a doubt says otherwise. Forces had an SCF tolerance of 1e-6 eV an atom, which is looser than the default. Each energy had the default, and the program's search for lower electronic states.", "PBEsol": "Converged in the same way at its own lattice constant (-0.1%), with a cutoff of 420 eV. Its points began at r²SCAN+rVV10's, and it had no search of its own for other sites or paths.", "RPBE": "Converged in the same way at its own lattice constant (+1.4%), with a cutoff of 420 eV. Its points began at r²SCAN+rVV10's, and it had no search of its own for other sites or paths.", "search": "The learned potential PET-MAD-S v1.6.0 and then PET-OMAD-S v1.0.0, corrected to this case's 16 r²SCAN+rVV10 points, proposed the structures. From 5 unlike places it found 1 site and traced 1 path between sites, and 2 exchanges with one surface atom, of which DFT followed the lowest if it came within about 0.6 eV of the hops. Every energy here is DFT's, but which sites a saddle joins, and the stability of each point in other directions, rest on that corrected potential.", "left_out": "The energies have no zero-point or thermal part, and no spin–orbit coupling. The cell is neutral, and the surface has no defects but those named."}, "known_errors": ["Against 87 measured barriers on flat faces, mostly of metals, r²SCAN+rVV10's median error is 26% (0.08 eV), more often too high than too low, which misses our mark of 20%. Between cases that share an adatom or a substrate and differ by over 0.1 eV, it has the right order in 169 of 186 pairs, with a mean error of 47% of the mean difference. The measurements have errors too, and those of different laboratories sometimes differ severalfold. On the 67 that all three have, the median errors are 25% in r²SCAN+rVV10, 26% in PBEsol and 19% in RPBE.", "Against 26 measured adsorption energies of metal atoms, nearly all on metals, r²SCAN+rVV10's median error is 26% (0.53 eV; always guessing the measured median gives 15%), and it binds too strongly in 21. That misses our mark of 10%.", "A harder search from other starts, begun on another potential, was made for 24 random cases of this sort. It changed none of 31 barriers by over 0.03 eV, and 2 more had a value in only one of the searches. Rearranged structures are only met by chance, and it met one over 0.1 eV below the usual search's lowest in 1 of those cases. In one its lowest site was 1.6 eV (20%) higher.", "In 15 random cases on flat metals, two more layers with a finer k-mesh and more vacuum changed barriers by a mean of 0.01 eV (2% of their mean size) and at most 0.03 eV, and adsorption energies by a mean of 0.04 eV (1% or less of their mean size) and at most 0.14 eV. In 1 case the larger cell gave no barrier. In one more the two cells' lowest sites were unlike structures, 2.8 eV apart.", "In 11 random cases on flat metals, a wider cell changed barriers by a mean of 0.01 eV (3% of their mean size) and at most 0.07 eV, and adsorption energies by a mean of 0.04 eV (1% of their mean size) and at most 0.11 eV. In one more the two cells' lowest sites were unlike structures, 1.1 eV apart."], "meanings": "An adsorption energy is from the clean slab and the free atom, and is negative where the atom binds. A barrier for hopping is the highest saddle on the lowest route that was found from the adatom's lowest site to a copy of it, less that site's energy. A structure counts as rearranged, and not as a site, if an atom of the slab has left its place, or if the adatom lies over 2 Å below where it would touch the slab from above (by covalent radii). In an exchange the adatom takes a surface atom's place, and that atom becomes the adatom. Its barrier also counts from the lowest site.", "energies_eV": {"barrier for hopping, in the easiest direction": {"r²SCAN+rVV10": 1.302, "PBEsol": 1.273, "RPBE": 1.186}, "barrier for exchange with a surface atom": {"r²SCAN+rVV10": 1.679, "PBEsol": 1.811, "RPBE": 1.456}, "adsorption energy": {"r²SCAN+rVV10": -9.186, "PBEsol": -9.339, "RPBE": -8.01}}, "agreement_between_methods": ["The barrier for hopping spans 0.116 eV among these 3 methods, or 9% of their mean size.", "The adsorption energy spans 1.329 eV among these 3 methods, or 15% of their mean size.", "Of the easiest hop and exchange, the easiest hop is lower in r²SCAN+rVV10, PBEsol and RPBE.", "They agree on the sign of each energy that more than one of them gives."], "rates_per_second": {"about": "At 25, 100, 250 and 400 °C, for crossing one copy of that saddle from the site that its barrier counts from, by transition-state theory with no tunnelling or recrossing. Every method takes r²SCAN+rVV10's prefactors, which treat the adatom alone, on a held slab, as a quantum harmonic oscillator. The prefactors haven't been checked against measurements, and an error of 0.1 eV in a barrier changes a rate 49-fold at 25 °C and 5.6-fold at 400 °C.", "hopping, in the easiest direction": {"prefactor": "2.1e12, 2.1e12, 2.1e12, 2.1e12 (from vibrations of 2.7, 2.7 and 5.1 THz at the site, and 3.2 and 5.6 THz across the saddle)", "r²SCAN+rVV10": "2.0e-10, 5.3e-6, 5.9e-1, 3.7e2", "PBEsol": "6.2e-10, 1.3e-5, 1.1e0, 6.1e2", "RPBE": "1.8e-8, 2.0e-4, 7.7e0, 2.7e3", "fastest_over_slowest": "91, 37, 13, 7.4"}, "exchange with a surface atom": {"prefactor": "2.1e12, 2.1e12, 2.1e12, 2.1e12 (assumed to be that for hopping in the easiest direction, so these rates may be tenfold off or more)", "r²SCAN+rVV10": "8.5e-17, 4.3e-11, 1.4e-4, 5.5e-1", "PBEsol": "5.0e-19, 7.1e-13, 7.4e-6, 5.7e-2", "RPBE": "5.0e-13, 4.4e-8, 1.9e-2, 2.6e1", "fastest_over_slowest": "1.0e6, 6.2e4, 2.6e3, 4.5e2"}}, "routes_in_r²SCAN+rVV10": {"barrier for hopping, in the easiest direction": "Routes of this height span the whole plane. On the corrected potential one of them has 1 move, of 2.7 Å, and advances by (0.0, -2.7) Å.", "barrier for exchange with a surface atom": "On the corrected potential the Ir atom that is pushed out ends 3.9 Å from where the adatom was."}, "sites_and_saddles_in_r²SCAN+rVV10": {"lowest site": {"place": "a fourfold hollow", "nearest_neighbours_A": "4 Ir at 2.59", "height_over_the_clean_slab's_outermost_atom_A": 1.78, "most_displaced_atom_of_the_slab": "Ir, by 0.06 Å", "adatom's_Bader_charge_e": 1.56, "adatom's_Hirshfeld_moment_muB": 0.0, "change_in_the_work_function_eV": -1.19, "atoms_around_the_adatom_A": "Hf 0.00 0.00 0.00; Ir 1.36 -1.37 -1.72; Ir 1.36 1.37 -1.72; Ir -1.37 -1.37 -1.72; Ir -1.37 1.37 -1.72; Ir 0.00 0.00 -3.56"}, "saddle of the hop": {"energy_over_the_lowest_site_eV": 1.302, "place": "a bridge", "nearest_neighbours_A": "2 Ir at 2.39", "height_over_the_clean_slab's_outermost_atom_A": 1.94, "most_displaced_atom_of_the_slab": "Ir, by 0.09 Å", "adatom's_Bader_charge_e": 1.43, "adatom's_Hirshfeld_moment_muB": 0.0, "change_in_the_work_function_eV": -1.22, "adatom's_rough_share_of_the_motion_along_the_path": 0.96, "atoms_around_the_adatom_A": "Hf 0.00 0.00 0.00; Ir 1.44 0.00 -1.90; Ir -1.44 0.00 -1.90; Ir 1.36 -2.70 -1.91; Ir -1.36 -2.70 -1.91; Ir 1.36 2.70 -1.91; Ir -1.36 2.70 -1.91; Ir 0.00 1.36 -3.74; Ir 0.00 -1.36 -3.74"}, "saddle of the exchange": {"energy_over_the_lowest_site_eV": 1.679, "nearest_neighbours_A": "2 Ir at 2.53, 1 Ir at 2.58, 1 Ir at 2.79", "height_over_the_clean_slab's_outermost_atom_A": 1.64, "most_displaced_atom_of_the_slab": "Ir, by 1.52 Å, with its neighbours 2 Ir at 2.43, 1 Hf at 2.58 Å", "adatom's_Bader_charge_e": 1.58, "adatom's_Hirshfeld_moment_muB": 0.0, "change_in_the_work_function_eV": -0.82, "adatom's_rough_share_of_the_motion_along_the_path": 0.2, "atoms_around_the_adatom_A": "Hf 0.00 0.00 0.00; Ir -1.13 1.60 -1.60; Ir 1.60 -1.13 -1.60; Ir -1.79 -1.79 -0.47; Ir 1.61 1.61 -1.61; Ir 0.24 0.24 -3.41"}, "end of the exchange": {"nearest_neighbours_A": "1 Ir at 2.57, 2 Ir at 2.72, 1 Ir at 2.81, 4 Ir at 2.86, 1 Ir at 2.97", "height_over_the_clean_slab's_outermost_atom_A": 0.39, "most_displaced_atom_of_the_slab": "Ir, by 2.69 Å, with its neighbours 1 Ir at 2.54, 2 Ir at 2.57, 1 Hf at 2.57 Å", "place": "in the place of the atom that it pushed out", "adatom's_Bader_charge_e": 1.85, "adatom's_Hirshfeld_moment_muB": 0.0, "change_in_the_work_function_eV": -0.49, "atoms_around_the_adatom_A": "Hf 0.00 0.00 0.00; Ir -1.53 -1.53 1.38; Ir 2.70 -0.09 -0.39; Ir -0.09 2.70 -0.39; Ir 1.26 1.26 -2.18; Ir 1.24 -1.42 -2.14; Ir -0.11 -2.84 -0.32; Ir -1.42 1.24 -2.14; Ir -2.84 -0.11 -0.32; Ir -1.43 -1.43 -2.18; Ir 2.61 2.61 -0.39; Ir 2.62 -2.79 -0.39; Ir -2.80 2.62 -0.39; Ir -2.83 -2.83 -0.38; Ir -0.09 -0.09 -4.12"}}, "clean_surface": {"work_function_eV": {"r²SCAN+rVV10": 5.73, "PBEsol": 5.68, "RPBE": 5.4}, "top_layer's_d_band_centre_from_the_Fermi_level_eV": {"r²SCAN+rVV10": {"Ir": -2.19}}}, "free_atom": {"moment_muB": {"r²SCAN+rVV10": 2.0, "PBEsol": 2.0, "RPBE": 2.0}}, "run_times": ["r²SCAN+rVV10 relaxation of a bulk metal in the DFT code (1 atoms): 12 s on 8 vCPUs (AMD EPYC).", "r²SCAN+rVV10 relaxation of a clean slab (80 atoms): 676 s on 16 vCPUs (AMD EPYC).", "search for sites and paths on the learned potential PET-MAD-S v1.6.0 (81 atoms): 158 s on 8 vCPUs (AMD EPYC).", "r²SCAN+rVV10 single points that steer the search in the DFT code, 2 runs (81 atoms): 21 s each on one H100.", "search for sites and paths on the learned potential PET-OMAD-S v1.0.0, corrected to the DFT points so far, 2 runs (81 atoms): 89 to 107 s each on 8 vCPUs (Intel Xeon).", "r²SCAN+rVV10 points that settle a minimum, and its search for lower states, in the DFT code, 2 runs (81 atoms): 53 to 81 s each on one H100.", "r²SCAN+rVV10 points that settle a saddle, and its search for lower states, in the DFT code, 2 runs (81 atoms): 57 to 69 s each on one H100.", "r²SCAN+rVV10 single point of a clean slab, with the search for lower states, in the DFT code (80 atoms): 773 s on 16 vCPUs (AMD EPYC).", "r²SCAN+rVV10 states of a free atom in the DFT code (1 atoms): 61 s on 8 vCPUs (AMD EPYC).", "r²SCAN+rVV10 single points for the adatom's vibrations in the DFT code, 2 runs (81 atoms): 28 to 29 s each on one H100.", "PBEsol relaxation of a bulk metal in the DFT code (1 atoms): 8 s on 8 vCPUs (AMD EPYC).", "PBEsol relaxation of a clean slab, 2 runs (80 atoms): 42 to 250 s each on 16 vCPUs (AMD EPYC).", "PBEsol single point of a clean slab, with the search for lower states, in the DFT code (80 atoms): 277 s on 16 vCPUs (AMD EPYC).", "PBEsol states of a free atom in the DFT code (1 atoms): 22 s on 8 vCPUs (AMD EPYC).", "PBEsol points that settle a minimum, and its search for lower states, in the DFT code (81 atoms): 32 s on one H100.", "PBEsol points that settle a saddle, and its search for lower states, in the DFT code, 2 runs (81 atoms): 30 to 34 s each on one H100.", "RPBE relaxation of a bulk metal in the DFT code (1 atoms): 9 s on 8 vCPUs (AMD EPYC).", "RPBE relaxation of a clean slab, 2 runs (80 atoms): 30 to 284 s each on 16 vCPUs (AMD EPYC).", "RPBE single point of a clean slab, with the search for lower states, in the DFT code (80 atoms): 300 s on 16 vCPUs (AMD EPYC).", "RPBE states of a free atom in the DFT code (1 atoms): 27 s on 8 vCPUs (AMD EPYC).", "RPBE points that settle a minimum, and its search for lower states, in the DFT code (81 atoms): 42 s on one H100.", "RPBE points that settle a saddle, and its search for lower states, in the DFT code, 2 runs (81 atoms): 31 to 32 s each on one H100."]}